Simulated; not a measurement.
{"formula": "V4ZnGaN2", "space_group": "P-6m2", "property": "magnetic ground state among collinear orders", "method": {"name": "r²SCAN", "program": "dft", "known_error": "On metals of V to Ni other than oxides and halides in our tests, it told rightly whether a magnet has a net moment or is an antiferromagnet in 82 of 96, made strong magnets' net moments 14% too large on average, and gave moments to 13 of 22 that have no magnetic order. Its competing phases and elements may have used any of our builds. Put on one zero, their energies agreed within 0.13 meV per atom in nine of ten, but about one magnetic run in fifty ended in another state."}, "notes": ["The moments are spins alone, and a site's is that within a sphere whose radius is about 0.4 of its atom's shortest bond.", "A label such as V1 counts that element's sites, in the structure's order.", "Plain r²SCAN's moments in the antiferromagnetic metals that we tested were about right where the measured ones are large, but 1 to 2 μB too high where those are about 2 μB or less. Plain r²SCAN also gives moments, small or large, to many metals that have no magnetic order."], "caution": "Some of these results are doubtful; see the notes after them.", "structure": {"cell": {"a": 2.871, "c": 13.013}, "sites": [["V", "2g", 0, 0, 0.3373], ["V", "2h", "1/3", "2/3", 0.1655], ["Zn", "1a", 0, 0, 0], ["Ga", "1d", "1/3", "2/3", 0.5], ["N", "2i", "2/3", "1/3", 0.2509]], "relaxed_in": "r²SCAN", "starting_structure": "a calculated one from the Open Quantum Materials Database"}, "values": {"magnetic_order": "antiferromagnetic", "kind_of_order_is_decided_in_this_method": true, "net_moment_μB_per_formula_unit": 0.0, "site_moments_μB": {"V1": [0.66, -0.66], "V2": [0.78, -0.78]}, "list_of_orders": [{"order": "the ground state's order (spins opposed in 1/3 of the V1–V2 pairs at 2.74 Å, 2/3 of the V2–V2 pairs at 2.87 Å, all of the V1–V2 pairs at 3.97 Å and all of the V2–V2 pairs at 4.30 Å)", "energy_meV_per_magnetic_atom": -10.2}, {"order": "spins opposed in 2/3 of the V2–V2 pairs at 2.87 Å and all at 4.30 Å (0.6 μB on only half of the V)", "energy_meV_per_magnetic_atom": -6.9}, {"order": "spins opposed in 1/3 of the V1–V2 pairs at 2.74 Å, 2/3 of the V2–V2 pairs at 2.87 Å, all of the V1–V2 pairs at 3.97 Å and none of the V2–V2 pairs at 4.30 Å (0.2 to 0.5 μB on V)", "energy_meV_per_magnetic_atom": -2.8}, {"order": "no moments", "energy_meV_per_magnetic_atom": 0}]}, "ground_state": {"method": "r²SCAN", "program": "dft", "energy_above_hull_meV_per_atom": 36}, "notes_on_the_results": {"notes": ["By their coarse meshes of k-points, the list's energies can be several meV off.", "Spins are opposed in 1/3 of the V1–V2 pairs at 2.78 Å and in 2/3 of the V1–V1 pairs at 2.87 Å. The pairs that N bridges at over 140° are V–N–V at 4.00 Å (180°), all opposed.", "This is the lowest state found from 20 collinear starts. The list's distances and energies, per V, are from rougher runs with fewer k-points, on the structure relaxed from parallel spins. With the two compared states relaxed and with the full k-points, this state lies 14.9 meV per V below the state without moments."]}}